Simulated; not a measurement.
{"film": "amorphous ZrSiO₄", "gas": "O₂", "method": "Plane-wave PAW DFT in VASP 6.6.1, at Γ, in fixed periodic cells with one neutral molecule or atom of the gas. The learned potential PET-MAD-S 1.6, with D3, proposed the sites and paths, and chose the optimiser's steps. It knows no spin, so it was shown N₂ in place of O₂. The search can therefore miss places where O₂ takes an electron from the film or reacts with it. Any structure here was then relaxed on r²SCAN+rVV10's own forces, with a cutoff of 400 eV and VASP's standard PAW datasets for most non-metals. Those settings also gave the vibrations, and leave multiple bonds such as N₂'s about 1% too long. Energies are single points at those structures, with more accurate datasets and a cutoff of 600 eV, in r²SCAN+rVV10, rev-vdW-DF2, PBE0-D3(BJ) and r²SCAN. The last lacks long-range dispersion, and any of them may prefer another site or path than the first's. O₂ is held in its triplet. Energies have no zero-point or thermal term, unless they say so.", "cells": "The film is modelled by 6 periodic cells, with no surface, which were chosen from 8 for a low energy, a wide gap and few dangling bonds. First the learned potential PET-MAD-S 1.6 quenched them from the melt at a median of about 70 K/ps, with springs to keep hot anions from pairing. r²SCAN, in an earlier build of our DFT code, then aged each by keeping whichever of over 100 local disturbances lowered it, and r²SCAN+rVV10 relaxed it to zero stress. This case tried 5 of them, with their atoms relaxed again in VASP.", "check_against_measurements": "This case has no verdict of its own. r²SCAN+rVV10's medians, with zero-point energy, were compared with measurements by marks that were set beforehand. Plain, melt-quenched amorphous SiO₂ passes, against silica glass. For He, Ne, H₂, O₂, Ar and N₂ the barriers to diffusion are off by 0.11 eV (14%) on average, and the permeabilities, at 200 to 1,000 °C, by a factor of 5. With Kr too, the permeabilities' activation energies are off by 0.16 eV (19%). Ar's barriers are too high, and O₂'s and N₂'s too low. SiO₂ of ordinary density that was built by bond switching is too open: its permeabilities are about 30 times too high, and their activation energies just miss their mark of 25%. A looser set of four barriers to diffusion, whose real films may differ from these cells, is off by 44%, and misses its mark of 35%. He's in amorphous ZrSiO₄ is within 1%, and water's is too low by under 10% in SiO₂ and by about a quarter in porous SiCOH, but H₂'s in hydrogenated carbon is six times too high. Against membranes that probably have pores or defects, with no mark, the activation energies of He and H₂ in SiC:H are six to eight times too high, and in the most methylated SiCOH, He's is about 20% too high and CO₂'s a third of the measured one. So a deposited film may pass a gas far more easily than these cells do.", "known_errors": "These are of the barrier to permeation in r²SCAN+rVV10, with percentages of the values' mean size. A case's cells scatter by 0.42 eV (37%) on average, as a standard deviation, so a median of five is itself rough. In cells of 22 films, nearly all of light elements, eight k-points or single points in a second code (our DFT code) each moved it by under 0.01 eV (under 1%) on average. Relaxing at the final settings moved it by 0.02 eV (1%), mostly through one cell that fell by a fifth. In the learned potential, eight copies of the cell with one molecule lowered it by 0.04 eV (3%) on average, and by up to 0.12 eV, in the 20 that converged. A harder search from another seed gave the same value, to 0.03 eV, in 24 of 28 cells, a lower one in two, a higher one in one, and no path in one. ", "film_alone": {"atoms_in_a_cell": {"O": 72, "Si": 18, "Zr": 18}, "density_g_per_cm3": 3.84, "median_gap_at_Γ_eV": {"r²SCAN+rVV10": 4.34, "rev-vdW-DF2": 3.85, "PBE0-D3(BJ)": 6.26, "r²SCAN": 4.35}}, "definitions": "A cell's path is the lowest that was found on which the gas can go on without end, in any one direction, through the periodic film. A window is a narrow place between two voids, and a top is a maximum of the energy along a path. The barrier to permeation is the highest top's energy minus the free gas's, and is negative where the whole path lies below that. The barrier to diffusion is that top's energy minus the cell's lowest site's, for a gas that has come to equilibrium among the sites. The gas has to stay whole, with no new covalent bond, though it may bind to a metal's ion, and H₂O, NH₃, HF and H₂ to any cation. Nothing here includes pinholes, cracks, grain boundaries, pores wider than a cell or transport after a reaction, any of which can carry far more in a real film. The potential searched the windows, dropping any hop in which the gas reacts, and it alone shows that a path joins up. DFT converged those of its tops that could be the highest, and their rivals, and then relaxed to both sides of the highest. A ring is a loop of the film's bonds at that top. The gas is followed in straight lines from the top to the minima on both sides, and may cross the smallest ring well before or after the top, which counts only if that ring is still whole. A larger ring is also named if one was found around the gas at the top. A top's lowest vibration is taken for the one along the path, and is left out. The gas's vibrations are harmonic, with the film held. One whose force constant is negative or under 0.05 eV/Å² is listed as soft, and is raised to that wherever it's used. The film's strain energy is that of its atoms as they stand, with the gas taken away, minus the relaxed film's. Two of the film's atoms count as bonded up to 0.33 Å beyond their covalent radii's sum, but not a metal to a metal, Si or Ge, nor two cations that only share an edge. A bond is listed as broken or made only if their distance also changes by more than 0.5 Å.", "cells_with_a_value": 5, "doubts": ["Some of these results are doubtful; see the notes after them."], "median_barrier_to_permeation_eV": {"r²SCAN+rVV10": 1.98, "rev-vdW-DF2": 2.09, "PBE0-D3(BJ)": 2.24, "r²SCAN": 2.31}, "methods_with_dispersion_agree_on_that": {"on_the_sign": true, "spread_eV": 0.26, "as_a_percent_of_r²SCAN+rVV10's": 13}, "median_barrier_to_diffusion_eV": {"r²SCAN+rVV10": 1.91, "rev-vdW-DF2": 1.81, "PBE0-D3(BJ)": 2.17, "r²SCAN": 1.93}, "r²SCAN+rVV10's_medians_with_the_gas's_zero-point_energy_eV": {"permeation": 2.04, "diffusion": 1.91}, "rough_permeability": {"about": "By transition-state theory at each cell's highest top alone: (kT/h) × (q_top/q_gas) × exp(−E/kT) × L²/(3V) ÷ RT. E is the barrier to permeation with no zero-point energy, L the path's repeat and V the cell's volume. q_top is the partition function of the gas's vibrations there, less the lowest, and q_gas the free ideal gas's in a unit volume, both from the bottoms of their wells. Every method takes r²SCAN+rVV10's vibrations. For a dilute gas, the flux through a film is this times the difference in pressure, divided by the thickness. It leaves out other paths and tops, tunnelling, the film's own motion and any change in the film on heating. It's therefore uncertain by a power of ten at best, and by many where the barrier is high, the film is cold or the cells differ.", "median_log10_of_mol_per_m_s_Pa": {"25 °C": {"r²SCAN+rVV10": -50.1, "rev-vdW-DF2": -52.1, "PBE0-D3(BJ)": -54.3, "r²SCAN": -55.6}, "200 °C": {"r²SCAN+rVV10": -37.3, "rev-vdW-DF2": -38.7, "PBE0-D3(BJ)": -40.0, "r²SCAN": -40.8}, "400 °C": {"r²SCAN+rVV10": -30.8, "rev-vdW-DF2": -31.9, "PBE0-D3(BJ)": -32.7, "r²SCAN": -33.2}, "900 °C": {"r²SCAN+rVV10": -24.1, "rev-vdW-DF2": -24.8, "PBE0-D3(BJ)": -25.1, "r²SCAN": -25.5}}, "r²SCAN+rVV10's_in_each_cell": {"25 °C": [-43.6, -50.1, -51.2, -50.3, -32.9], "200 °C": [-33.3, -37.3, -38.1, -37.6, -26.3], "400 °C": [-28.0, -30.8, -31.4, -31.1, -23.0], "900 °C": [-22.5, -24.1, -24.5, -24.4, -19.4]}}, "by_cell": {"cell 1": {"search": "The potential tried 72 windows and relaxed 41 hops among 35 sites, in 35,606 force calls. The path repeats after 11.6 Å. DFT was run at 5 of its 9 tops, and at 1 of rival paths.", "highest_top": {"energy_above_the_free_gas_eV": {"r²SCAN+rVV10": 1.6, "rev-vdW-DF2": 1.7, "PBE0-D3(BJ)": 1.91, "r²SCAN": 1.91}, "r²SCAN+rVV10": {"it_is": "a converged saddle", "zero-point_energy_above_the_free_gas's_eV": 0.06, "gas's_wavenumbers_per_cm": [210, 220, 300, 320, 1530], "gas's_bonds_Å": [1.233], "nearest_contacts_Å": "O···O 2.35, O···O 2.38, O···O 2.42, O···O 2.44, O···O 2.56, O···Zr 2.68", "gas's_Bader_charge": -0.13, "gas's_share_of_its_free_spin": 0.93, "from_its_centre_to_the_untouched_film's_nearest_atom_Å": 1.95, "film's_largest_move_Å": "O 0.47", "film's_strain_energy_eV": 0.72, "film's_bonds_changed": {"made": {"Zr–O": 1}}, "gas's_atoms_from_its_centre_Å": "O -0.44 0.38 -0.21; O 0.44 -0.38 0.21", "film's_atoms_within_4_Å_of_that_centre": "O 1.61 0.93 -1.46; O 0.67 1.40 1.85; O -2.39 -0.20 1.02; O -0.45 -2.50 0.73; O -0.43 -0.64 -2.56; Zr -1.39 1.53 2.02; Zr 2.35 1.53 0.71; Si 1.03 0.02 -2.71; O 1.81 -2.71 -0.63; O -1.33 3.04 0.43; Zr -1.85 -2.03 2.08; Si 0.45 -3.44 -0.18; O -2.99 -1.52 -1.25; O -1.13 -0.16 3.40; Si -3.58 -0.51 -0.11; Zr -1.63 -2.23 -2.52; O 3.77 0.02 1.10; O 1.95 -1.22 -3.25"}}, "barrier_to_diffusion_eV": {"r²SCAN+rVV10": 1.57, "rev-vdW-DF2": 1.51, "PBE0-D3(BJ)": 1.72, "r²SCAN": 1.59}, "the_step_across_that_top_in_r²SCAN+rVV10": {"gas's_move_Å": 4.3, "film's_largest_move_Å": 0.5, "smallest_ring_found_that_the_gas_passes_through": "Zr₃Si₂O₅", "top_above_the_minima_on_its_two_sides,_at_the_relaxations'_settings_eV": [1.52, 0.56]}}, "cell 2": {"search": "The potential tried 72 windows and relaxed 39 hops among 34 sites, in 32,578 force calls. The path repeats after 11.0 Å. DFT was run at 2 of its 5 tops, and at 0 of rival paths.", "highest_top": {"energy_above_the_free_gas_eV": {"r²SCAN+rVV10": 1.99, "rev-vdW-DF2": 2.17, "PBE0-D3(BJ)": 2.24, "r²SCAN": 2.31}, "r²SCAN+rVV10": {"it_is": "a converged saddle", "zero-point_energy_above_the_free_gas's_eV": 0.06, "gas's_wavenumbers_per_cm": [160, 170, 310, 340, 1570], "gas's_bonds_Å": [1.231], "nearest_contacts_Å": "O···O 2.41, O···O 2.44, O···O 2.46, O···O 2.47, O···Si 2.67, O···O 2.70", "gas's_Bader_charge": -0.11, "gas's_share_of_its_free_spin": 0.96, "from_its_centre_to_the_untouched_film's_nearest_atom_Å": 1.7, "film's_largest_move_Å": "O 0.76", "film's_strain_energy_eV": 1.12, "film's_bonds_changed": "none", "gas's_atoms_from_its_centre_Å": "O -0.39 -0.46 0.11; O 0.39 0.46 -0.11", "film's_atoms_within_4_Å_of_that_centre": "O -1.37 0.75 -1.82; O 1.74 -0.51 1.70; O 0.24 -1.43 -2.04; Si 0.53 0.10 2.63; O -0.73 -0.91 2.45; Si -1.54 2.09 -0.96; Si -0.50 -0.20 -2.80; O -0.01 1.62 2.41; O -2.20 1.94 0.55; Si 2.93 -0.69 0.63; O -0.18 2.95 -1.01; O 2.64 -1.91 -0.41; O 3.32 0.74 0.04; O 0.32 -3.36 0.51; Zr 1.14 -3.02 -1.35; O 0.60 0.66 -3.59; Zr -2.45 -1.93 2.16; O 1.83 3.22 1.12; O -3.70 -1.00 0.58"}}, "barrier_to_diffusion_eV": {"r²SCAN+rVV10": 2.29, "rev-vdW-DF2": 2.34, "PBE0-D3(BJ)": 2.4, "r²SCAN": 2.34}, "the_step_across_that_top_in_r²SCAN+rVV10": {"gas's_move_Å": 5.2, "film's_largest_move_Å": 1.0, "smallest_ring_found_that_the_gas_passes_through": "Zr₂Si₄O₆", "top_above_the_minima_on_its_two_sides,_at_the_relaxations'_settings_eV": [0.66, 1.82]}}, "cell 3": {"search": "The potential tried 72 windows and relaxed 24 hops among 33 sites, in 28,314 force calls. The path repeats after 10.9 Å. DFT was run at 2 of its 5 tops, and at 4 of rival paths. It found a dip beside the highest, and so searched on beyond that.", "highest_top": {"energy_above_the_free_gas_eV": {"r²SCAN+rVV10": 2.05, "rev-vdW-DF2": 2.12, "PBE0-D3(BJ)": 2.51, "r²SCAN": 2.38}, "r²SCAN+rVV10": {"it_is": "a converged saddle", "zero-point_energy_above_the_free_gas's_eV": 0.05, "gas's_wavenumbers_per_cm": [200, 240, 270, 360, 1410], "gas's_bonds_Å": [1.257], "nearest_contacts_Å": "O···O 2.21, O···O 2.40, O···Zr 2.45, O···O 2.50, O···O 2.54, O···O 2.59", "gas's_Bader_charge": -0.22, "gas's_share_of_its_free_spin": 0.89, "from_its_centre_to_the_untouched_film's_nearest_atom_Å": 1.89, "film's_largest_move_Å": "O 0.77", "film's_strain_energy_eV": 1.03, "film's_bonds_changed": "none", "gas's_atoms_from_its_centre_Å": "O 0.48 0.30 0.27; O -0.48 -0.30 -0.27", "film's_atoms_within_4_Å_of_that_centre": "O 0.75 -1.83 -1.28; Zr -1.39 1.85 0.54; O 0.06 -1.74 1.70; O -0.35 2.33 -1.11; Si 1.35 -0.75 -2.30; O -2.66 0.70 -0.40; O 0.27 0.35 -2.78; O -1.54 0.45 2.31; Zr 1.53 -2.42 0.58; Si -0.56 -0.77 2.79; O 0.36 2.37 1.74; O 2.66 0.06 -1.62; Si 0.14 1.98 -2.59; O 2.43 2.33 -0.09; O 3.06 -0.99 1.16; O -2.28 -1.22 -2.28; Si -3.35 -0.29 -1.45; Si 1.63 3.14 1.04; O 0.63 -0.02 3.68; Si 3.42 1.43 -0.99"}}, "barrier_to_diffusion_eV": {"r²SCAN+rVV10": 1.91, "rev-vdW-DF2": 1.81, "PBE0-D3(BJ)": 2.17, "r²SCAN": 1.93}, "the_step_across_that_top_in_r²SCAN+rVV10": {"gas's_move_Å": 2.5, "film's_largest_move_Å": 0.8, "smallest_ring_found_that_the_gas_passes_through": "Zr₂Si₃O₅", "top_above_the_minima_on_its_two_sides,_at_the_relaxations'_settings_eV": [0.65, 0.09]}}, "cell 4": {"search": "The potential tried 72 windows and relaxed 68 hops among 51 sites, in 55,955 force calls. The path repeats after 11.6 Å. DFT was run at 1 of its 8 tops, and at 4 of rival paths.", "highest_top": {"energy_above_the_free_gas_eV": {"r²SCAN+rVV10": 1.98, "rev-vdW-DF2": 2.09, "PBE0-D3(BJ)": 2.41, "r²SCAN": 2.32}, "r²SCAN+rVV10": {"it_is": "a converged saddle", "zero-point_energy_above_the_free_gas's_eV": 0.07, "gas's_wavenumbers_per_cm": [260, 290, 310, 350, 1480], "gas's_bonds_Å": [1.242], "nearest_contacts_Å": "O···Zr 2.33, O···O 2.44, O···O 2.46, O···O 2.46, O···O 2.51, O···O 2.52", "gas's_Bader_charge": -0.14, "gas's_share_of_its_free_spin": 0.92, "from_its_centre_to_the_untouched_film's_nearest_atom_Å": 1.55, "film's_largest_move_Å": "O 0.87", "film's_strain_energy_eV": 0.97, "film's_bonds_changed": "none", "gas's_atoms_from_its_centre_Å": "O 0.07 0.36 -0.50; O -0.07 -0.36 0.50", "film's_atoms_within_4_Å_of_that_centre": "O 0.57 -1.91 -1.30; O 1.47 1.50 1.17; Zr -2.20 0.89 -0.53; O -1.46 1.28 1.65; O -2.03 -1.45 -0.65; Si 2.53 0.28 1.03; O 2.71 -0.18 -0.49; Si -0.84 -2.58 -0.87; O 1.98 -1.05 1.76; O -1.05 2.66 -0.65; Si 2.15 -1.44 -1.41; O -1.75 0.54 -2.43; O -0.09 -0.49 3.30; Si -0.82 0.95 3.11; O -0.76 -3.54 0.47; Si 1.22 2.67 2.26; Si 1.32 -1.29 3.23; O 2.40 -0.70 -2.82; Si -1.27 -0.19 -3.79"}}, "barrier_to_diffusion_eV": {"r²SCAN+rVV10": 2.19, "rev-vdW-DF2": 2.2, "PBE0-D3(BJ)": 2.35, "r²SCAN": 2.21}, "the_step_across_that_top_in_r²SCAN+rVV10": {"gas's_move_Å": 4.4, "film's_largest_move_Å": 0.6, "smallest_ring_found_that_the_gas_passes_through": "ZrSi₅O₆", "top_above_the_minima_on_its_two_sides,_at_the_relaxations'_settings_eV": [0.73, 0.69]}}, "cell 5": {"search": "The potential tried 71 windows and relaxed 12 hops among 29 sites, in 15,895 force calls. The path repeats after 11.8 Å. DFT was run at 1 of its 5 tops, and at 0 of rival paths.", "highest_top": {"energy_above_the_free_gas_eV": {"r²SCAN+rVV10": 0.99, "rev-vdW-DF2": 1.19, "PBE0-D3(BJ)": 1.22, "r²SCAN": 1.31}, "r²SCAN+rVV10": {"it_is": "a converged saddle", "zero-point_energy_above_the_free_gas's_eV": 0.05, "gas's_wavenumbers_per_cm": [120, 180, 200, 310, 1610], "gas's_bonds_Å": [1.225], "nearest_contacts_Å": "O···O 2.44, O···O 2.49, O···O 2.60, O···O 2.71, O···O 2.75, O···O 2.85", "gas's_Bader_charge": -0.04, "gas's_share_of_its_free_spin": 0.98, "from_its_centre_to_the_untouched_film's_nearest_atom_Å": 2.01, "film's_largest_move_Å": "O 1.26", "film's_strain_energy_eV": 0.69, "film's_bonds_changed": {"broken": {"Zr–O": 1}, "made": {"Zr–O": 3}}, "gas's_atoms_from_its_centre_Å": "O -0.59 -0.01 -0.17; O 0.59 0.01 0.17", "film's_atoms_within_4_Å_of_that_centre": "O -1.07 -1.04 1.99; O 0.08 0.42 -2.53; O -0.28 2.51 -0.75; O 0.23 -2.72 0.16; Si -0.19 -2.34 1.65; O 1.10 2.01 1.92; Si -0.18 2.02 -2.27; O 2.46 -0.72 -1.86; Si 1.34 -0.46 -3.00; Zr 0.40 3.55 0.84; Zr -2.99 -0.60 2.34; O 1.09 -2.61 2.69"}}, "barrier_to_diffusion_eV": {"r²SCAN+rVV10": 0.94, "rev-vdW-DF2": 0.93, "PBE0-D3(BJ)": 1.03, "r²SCAN": 0.99}, "the_step_across_that_top_in_r²SCAN+rVV10": {"gas's_move_Å": 5.0, "film's_largest_move_Å": 0.2, "smallest_ring_found_that_the_gas_passes_through": "Zr₅Si₄O₉", "top_above_the_minima_on_its_two_sides,_at_the_relaxations'_settings_eV": [0.72, 0.72]}}}, "notes_on_the_results": {"doubts": ["The search in cell 4 stopped at its limit, so a lower path is more likely to have been missed there."]}, "run_times": ["r²SCAN+rVV10 relaxation and vibrations of the free gas, in VASP (2 atoms): 442 s on 16 vCPUs (AMD EPYC).", "single points in r²SCAN+rVV10, then rev-vdW-DF2, then r²SCAN, then PBE0-D3(BJ), in VASP, 16 runs (2 to 110 atoms): 340 to 5,858 s each on 16 vCPUs (AMD EPYC, Intel Xeon).", "r²SCAN+rVV10 relaxation of the film alone, in VASP, 12 runs (108 atoms): 250 to 1,309 s each on 16 vCPUs (AMD EPYC, Intel Xeon).", "the search for sites and paths with the learned potential PET-MAD-S 1.6, 5 runs (110 atoms): 3,708 to 10,710 s each on 16 vCPUs (AMD EPYC, Intel Xeon).", "r²SCAN+rVV10 relaxation of the gas at a site, in VASP, 13 runs (110 atoms): 620 to 1,608 s each on 16 vCPUs (AMD EPYC, Intel Xeon).", "r²SCAN+rVV10 search for the saddle at a top, in VASP, 21 runs (110 atoms): 703 to 5,088 s each on 16 vCPUs (AMD EPYC, Intel Xeon).", "r²SCAN+rVV10 relaxations from both sides of the highest top, in VASP, 5 runs (110 atoms): 2,309 to 7,820 s each on 16 vCPUs (AMD EPYC, Intel Xeon).", "single points in r²SCAN+rVV10, in VASP, 10 runs (108 atoms): 289 to 536 s each on 16 vCPUs (AMD EPYC, Intel Xeon).", "r²SCAN+rVV10 vibrations of the gas in the held film, in VASP, 10 runs (110 atoms): 1,377 to 2,123 s each on 16 vCPUs (AMD EPYC, Intel Xeon)."]}